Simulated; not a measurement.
{"formula": "Li2CuSb", "space_group": "F-43m", "property": "piezoelectric response", "method": {"name": "r²SCAN, from the Berry phases and stresses of strained cells, the Born charges and the vibrations at Γ, at 0 K", "program": "dft", "known_error": "In our tests of r²SCAN on three crystals like wurtzite, d₃₃ was 2 to 20% from the measured one, and a soft crystal's coefficients, or those whose electrons' and atoms' parts largely cancel, can be much further off."}, "notes": ["The coefficients are the independent ones of one domain, in Voigt's notation, with x along a and y in the plane of a and b. e is for a held strain, and d for a free crystal. Both change sign in the inverted crystal.", "The values leave out spin–orbit coupling.", "The remaining notes are on the crystal's structure and ground state.", "A real form can lie above another if it is made at high pressure or temperature. DFT can also misrank two forms, as r²SCAN puts rutile above anatase, and hcp Co above bcc.", "With spin–orbit coupling a gap in r²SCAN is usually too narrow, so it needn't be nearer the real one than the gap without."], "caution": "Some of these results are doubtful; see the notes after them.", "values": {"largest_longitudinal_e_C_per_m2": 0.71, "largest_longitudinal_d_pC_per_N": 5.4, "largest_shear_d_pC_per_N": 9.4, "size_of_hydrostatic_d_pC_per_N": 0.0, "largest_longitudinal_g_mV_m_per_N": 27.0, "largest_thickness_coupling_k2_percent": 1.7, "largest_shear_thickness_coupling_k2_percent": 2.9, "largest_clamped_film_e31f_C_per_m2": 0.61, "largest_harvesting_figure_GPa": 1.9, "e_C_per_m2": {"e14": -0.61}, "d_pC_per_N": {"d14": -9.4}, "elastic_constants_GPa": {"C11": 82.0, "C12": 45.2, "C44": 65.2}}, "structure": {"cell": {"a": 6.298}, "sites": [["Li", "4a", 0, 0, 0], ["Li", "4c", 0.25, 0.25, 0.25], ["Cu", "4b", 0.5, 0.5, 0.5], ["Sb", "4d", 0.75, 0.75, 0.75]], "relaxed_in": "r²SCAN", "starting_structure": "a calculated one from the Materials Project"}, "ground_state": {"method": "r²SCAN", "program": "dft", "energy_above_hull_meV_per_atom": 33, "magnetic_order": "none"}, "notes_on_the_results": {"notes": ["The longitudinal e is largest in size along [111], at −0.71 C/m². Of that, −0.27 comes from the electrons with the atoms held, and −0.44 from the atoms' shifts, to which the vibration at 242 cm⁻¹ (94% Li, by kinetic energy) gives −0.32.", "A plate's most nearly longitudinal thickness vibration has a coupling k² of up to 1.7%, with the plate's normal along [111]. Along it, the static permittivity with the cell held is 22.1, and the stiffness against stretching is 144 GPa. A shear thickness vibration's k² is up to 2.9%, with the normal along [110]. Its motion is along (x, y, z) = (0.00, 0.00, 1.00), with an e of 0.61 C/m² in size and a stiffness at zero field of 65.2 GPa. The static permittivity along that normal is 22.1.", "In a film that its substrate holds in the plane, the transverse coefficient e₃₁,f, which is the charge on its faces for a stretch in the plane, is up to 0.61 C/m² in size, with the film's normal along [001]. With that normal, e₃₁,f is −0.61 C/m² for a stretch along (x, y, z) = (0.71, 0.71, 0.00), against +0.61 for one across that. Of the −0.61, −0.24 comes from the electrons with the atoms held, and −0.37 from the atoms' shifts, to which the vibration at 242 cm⁻¹ (94% Li, by kinetic energy) gives −0.28. The harvesting figure e₃₁,f²/ε is up to 1.9 GPa, with the normal along [001], where the film's relative permittivity is 22.1.", "In size, the largest longitudinal d is 5.4 pC/N, along [111]. The largest voltage coefficient g of a plate with electrodes on its faces, which is d over the free crystal's permittivity, both along its normal, is 27.0 mV m/N, along [111]. The largest shear coefficient of any cut is 9.4 pC/N in size, with the field along [001], and the shear in the plane normal to the field. The crystal isn't polar, so an equal pressure on all sides gives no polarisation.", "A run warned that its k-mesh is coarse for the Berry phase, since the states at two neighbouring points overlap by only 0.73. So e and the figures that follow from it may be off, by an amount that we haven't tested.", "The remaining notes are on the crystal's structure and ground state.", "Another structure of this formula, one built by analogy with a form of Li₂CuAs, in space group P6_3/mmc, lies 7 meV per atom below the crystal.", "Without spin–orbit coupling, a narrow gap in r²SCAN of a compound of Sb, Te, Hg or Tl can be too wide as well as too narrow."]}, "run_times": {"this_property": ["r²SCAN DFPT Γ-point phonons, permittivity and Born charges with their ground state (4 atoms, 7×7×7 k-mesh, 10×10×10 k-mesh for the density and further k-points of its own for the field's response): 34 s on 4 vCPUs (AMD EPYC).", "r²SCAN single point with Berry-phase polarisation, 3 runs (4 atoms, 8×8×8 k-mesh): 5 to 8 s each on 4 vCPUs (AMD EPYC), summing to 20 s.", "Together these used 3.6 vCPU-minutes."]}}